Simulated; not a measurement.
{"formula": "Ta4BAs", "space_group": "P4/mcc", "property": "Bader charges", "method": {"name": "r²SCAN, with Bader's analysis of the density", "program": "our DFT code", "known_error": "In our tests on over 100 crystals, our DFT code's and VASP's mean charges of an element differed by 0.01 e in the median, and by about 0.3 e at most, in perchlorates, where our DFT code's match a calculation with all the electrons."}, "notes": ["A Bader charge is not an oxidation state: in a salt it's usually smaller, and in an alloy it also counts how the atoms share the space.", "Our own script averages the atoms' charges, and gives any maximum of the density on a bond between two like atoms of a non-metal or metalloid to those atoms.", "Electrons between the atoms, as in an electride, count as an atom's unless the density has a maximum there.", "The values leave out spin–orbit coupling."], "structure": {"cell": {"a": 5.931, "c": 5.157}, "sites": [["Ta", "8m", 0.1458, 0.3157, 0], ["B", "2a", 0, 0, 0.25], ["As", "2c", 0.5, 0.5, 0.25]], "relaxed_in": "r²SCAN", "starting_structure": "a calculated one from the Alexandria database"}, "values": {"mean_charges_e": {"Ta": 0.7, "B": -1.53, "As": -1.26}, "mean_basin_volumes_Å3": {"Ta": 15.5, "B": 11.2, "As": 17.4}}, "ground_state": {"method": "r²SCAN", "program": "our DFT code", "energy_above_hull_meV_per_atom": 105, "magnetic_order": "none"}, "run_times": {"this_property": ["Our DFT code, r²SCAN single point with Bader charges (12 atoms, 490 k-points): 1.8 min on 4 vCPUs (Intel Xeon)."]}}